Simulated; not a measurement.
{"formula": "C30H2F20O4Pt", "space_group": "P-1", "property": "Bader charges", "method": {"name": "r²SCAN+rVV10, with Bader's analysis of the density", "program": "our DFT code", "known_error": "In our tests on over 100 crystals, our DFT code's and VASP's mean charges of an element differed by 0.01 e in the median, and by about 0.3 e at most, in perchlorates, where our DFT code's match a calculation with all the electrons."}, "notes": ["Sites are numbered by element in the order of the structure's list, and are given only where an element's atoms differ by 0.05 e or more.", "A Bader charge is not an oxidation state: in a salt it's usually smaller, and in an alloy it also counts how the atoms share the space.", "Our own script averages the atoms' charges, and gives any maximum of the density on a bond between two like atoms of a non-metal or metalloid to those atoms.", "The values leave out spin–orbit coupling.", "The remaining notes are on the crystal's structure and ground state.", "With spin–orbit coupling a gap in r²SCAN+rVV10 is usually too narrow, so it needn't be nearer the real one than the gap without."], "caution": "The crystal's structure or ground state is in some doubt; see the notes after the results.", "structure": {"cell": {"a": 3.509, "b": 13.855, "c": 14.024, "alpha": 100.56, "beta": 91.32, "gamma": 94.36}, "sites": [["Pt", "1a", 0, 0, 0], ["H", "2i", 0.4413, 0.9141, 0.7164], ["C", "2i", 0.1247, 0.7227, 0.69], ["C", "2i", 0.1377, 0.6251, 0.6457], ["C", "2i", 0.2046, 0.8603, 0.836], ["C", "2i", 0.2338, 0.7564, 0.7877], ["C", "2i", 0.2711, 0.5582, 0.6984], ["C", "2i", 0.2862, 0.0362, 0.8187], ["C", "2i", 0.3077, 0.7325, 0.2647], ["C", "2i", 0.3193, 0.9357, 0.7863], ["C", "2i", 0.3386, 0.0852, 0.6544], ["C", "2i", 0.3558, 0.6865, 0.8396], ["C", "2i", 0.3771, 0.5888, 0.7959], ["C", "2i", 0.3741, 0.7571, 0.3644], ["C", "2i", 0.4053, 0.1068, 0.755], ["C", "2i", 0.4195, 0.7994, 0.2061], ["C", "2i", 0.4458, 0.1515, 0.5951], ["O", "2i", 0.0694, 0.8694, 0.9206], ["O", "2i", 0.159, 0.0767, 0.8997], ["F", "2i", 0.0149, 0.2169, 0.3636], ["F", "2i", 0.0135, 0.5947, 0.5542], ["F", "2i", 0.1287, 0.6458, 0.2256], ["F", "2i", 0.1505, 0.0006, 0.6114], ["F", "2i", 0.2635, 0.6945, 0.4211], ["F", "2i", 0.3004, 0.4657, 0.6553], ["F", "2i", 0.339, 0.7721, 0.1122], ["F", "2i", 0.3692, 0.1293, 0.5], ["F", "2i", 0.4725, 0.7119, 0.9316], ["F", "2i", 0.4933, 0.4749, 0.1537]], "relaxed_in": "r²SCAN+rVV10", "starting_structure": "a measured one from the Crystallography Open Database"}, "values": {"mean_charges_e": {"Pt": 1.05, "H": 0.09, "C": 0.54, "O": -1.09, "F": -0.66}, "charges_of_unlike_sites_e": {"C1": 0.6, "C2": 0.65, "C3": 0.81, "C4": 0.06, "C5": 0.64, "C6": 0.81, "C7": 0.65, "C8": 0.01, "C9": 0.6, "C10": 0.65, "C11": 0.65, "C12": 0.65, "C13": 0.06, "C14": 0.66, "C15": 0.65}, "mean_basin_volumes_Å3": {"Pt": 18.8, "H": 5.6, "C": 7.9, "O": 13.1, "F": 15.2}}, "ground_state": {"method": "r²SCAN+rVV10", "program": "our DFT code", "energy_above_hull_meV_per_atom": 344, "magnetic_order": "none"}, "notes_on_the_results": {"notes": ["The basins leave out 7% of the cell, where the density is under 0.001 electrons per bohr³.", "The remaining notes are on the crystal's structure and ground state.", "Its volume ends 6% smaller than in the measured structure from which it began. The calculation leaves out thermal and zero-point expansion.", "The ground state's band edges weren't searched for again with spin–orbit coupling, so its gap with that may be too wide.", "In our tests on crystals of molecules, so narrow a gap in r²SCAN+rVV10 was typically 25 to 40% narrower than HSE06's."]}, "run_times": {"this_property": ["Our DFT code, r²SCAN+rVV10 single point with Bader charges (57 atoms, 72 k-points): 2.2 min on 16 vCPUs (Intel Xeon)."]}}